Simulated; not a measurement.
{"material": "amorphous La₀.₆Al₀.₄O₁.₀₉N₀.₂₇ on GaN", "family": "amorphous insulators on GaN and silicon carbide", "design": {"channel": "GaN", "host": "La", "guest": "Al", "share": 0.4, "nitrogen": 0.2}, "what": "one periodic stack of amorphous La₀.₆Al₀.₄O₁.₀₉N₀.₂₇ and GaN(0001), with two interfaces", "formula": "Al18Ga120La28H18N134O57", "method": "Quenched from the melt with the learned potential PET-MAD, and partly relaxed in r²SCAN with the channel's inner planes held. The barriers use this stack's line-up, HSE06 edges for the channel, and dielectric-dependent PBE0 edges for the vibrating glass. The channel is two mirrored halves, whose backs are capped with hydrogen and face each other across a gap.", "check_against_measurements": {"summary": "Barriers for holes were compared with 18 photoemission values from three groups, mostly of simple oxides on GaN. A change of insulator within one group's values was 0.63 eV off, against 1.03 eV for predicting no change, but among the metal oxides alone it was hardly better than predicting no change. Barriers for electrons failed the same check (1.6 eV off, no better than no change), and oxynitrides, the interface's own dipole and the other properties are unchecked.", "properties": {"barrier for holes": {"bar": "missed, with an error in a change of 0.63 eV, where 0.5 was allowed and predicting no change gives 1.03", "least_change_taken_as_resolved": "0.65 eV"}}, "failed": {"barrier for electrons": "an error in a change of 1.63 eV, against a bar of 0.50 and 1.60 for predicting no change"}}, "known_limit": "Against 12 measured cases on GaN and SiC, ten of this method's conduction edges were within about 0.8 eV, as often high as low. MgO's was about 3 eV too low, and that of an oxide of Al and Ti 1.5 eV too high. So a change in the barrier for electrons between insulators was no better than predicting none.", "caveats": ["By our own rule, a cell is partly crystallised if its cations' strongest Bragg peak is over half a perfect crystal's. Glassy ones have 0.15 to 0.4 of it, and some lie between.", "The hybrid's gaps of these glasses can miss those of real films by about 2 eV either way. Silica's is 9.9 eV against a measured 8.9 (Afanas'ev and Stesmans, 2000), and MgO's barriers on GaN are 2.3 eV for holes and 0.1 for electrons, against a measured 1.2 and 2.8 (Supardan and colleagues, 2019)."], "against_photoemission": "This very pair wasn't compared. In the check's La₂O₃ on GaN, the barrier for holes is 0.97 eV below one group's measured value. Nitrogen moves the valence edge, and this design may miss by another amount.", "quench_ps": 13.8, "partly_crystallised": false, "strongest_bragg_peak_of_the_cations": 0.229, "barriers_ev": {"electrons": 1.755, "holes": -0.479}, "r2scan_gap_at_one_k_point_ev": 1.037, "largest_force_left_ev_angstrom": 0.15, "structure_from_learned_potential": {"lattice_angstrom": [[9.567, 5.524, 0.0], [-9.567, 5.524, 0.0], [0.0, 0.0, 48.053]], "sites_fractional": [["Ga", 0.9895, 0.4899, 0.5872], ["Ga", 0.165, 0.8362, 0.586], ["Ga", 0.0085, 0.0048, 0.5852], ["Ga", 0.1698, 0.3305, 0.5848], ["Ga", 0.328, 0.6709, 0.5842], ["Ga", 0.3509, 0.1717, 0.5848], ["Ga", 0.5029, 0.5046, 0.5831], ["Ga", 0.6693, 0.8343, 0.5763], ["Ga", 0.501, 0.0002, 0.5842], ["Ga", 0.6592, 0.3357, 0.5764], ["Ga", 0.8395, 0.6708, 0.5832], ["Ga", 0.8367, 0.1661, 0.5862], ["N", 0.1569, 0.6624, 0.5722], ["N", 0.3355, 0.9977, 0.5703], ["N", 0.176, 0.1673, 0.5714], ["N", 0.3338, 0.505, 0.572], ["N", 0.5005, 0.8333, 0.5702], ["N", 0.4986, 0.3419, 0.5674], ["N", 0.6698, 0.6683, 0.5692], ["N", 0.8386, 0.0022, 0.5712], ["N", 0.6688, 0.1691, 0.5716], ["N", 0.8319, 0.4991, 0.5698], ["N", 0.0042, 0.8393, 0.57], ["N", 0.0014, 0.3303, 0.5718], ["Ga", 0.1643, 0.6662, 0.5309], ["Ga", 0.3325, 0.9992, 0.5301], ["Ga", 0.1682, 0.1667, 0.5305], ["Ga", 0.3328, 0.5005, 0.5304], ["Ga", 0.4979, 0.8329, 0.5289], ["Ga", 0.4979, 0.3337, 0.5277], ["Ga", 0.6671, 0.665, 0.5286], ["Ga", 0.8368, 0.0024, 0.5293], ["Ga", 0.6671, 0.1653, 0.5295], ["Ga", 0.8355, 0.5015, 0.5291], ["Ga", 0.0017, 0.835, 0.5299], ["Ga", 0.0008, 0.3338, 0.5308], ["N", 0.0, 0.5, 0.5165], ["N", 0.1667, 0.8333, 0.5165], ["N", 0.0, 0.0, 0.5165], ["N", 0.1667, 0.3333, 0.5165], ["N", 0.3333, 0.6667, 0.5165], ["N", 0.3333, 0.1667, 0.5165], ["N", 0.5, 0.5, 0.5165], ["N", 0.6667, 0.8333, 0.5165], ["N", 0.5, 0.0, 0.5165], ["N", 0.6667, 0.3333, 0.5165], ["N", 0.8333, 0.6667, 0.5165], ["N", 0.8333, 0.1667, 0.5165], ["Ga", 0.0, 0.5, 0.4758], ["Ga", 0.1667, 0.8333, 0.4758], ["Ga", 0.0, 0.0, 0.4758], ["Ga", 0.1667, 0.3333, 0.4758], ["Ga", 0.3333, 0.6667, 0.4758], ["Ga", 0.3333, 0.1667, 0.4758], ["Ga", 0.5, 0.5, 0.4758], ["Ga", 0.6667, 0.8333, 0.4758], ["Ga", 0.5, 0.0, 0.4758], ["Ga", 0.6667, 0.3333, 0.4758], ["Ga", 0.8333, 0.6667, 0.4758], ["Ga", 0.8333, 0.1667, 0.4758], ["N", 0.1667, 0.6667, 0.4625], ["N", 0.3333, 1.0, 0.4625], ["N", 0.1667, 0.1667, 0.4625], ["N", 0.3333, 0.5, 0.4625], ["N", 0.5, 0.8333, 0.4625], ["N", 0.5, 0.3333, 0.4625], ["N", 0.6667, 0.6667, 0.4625], ["N", 0.8333, 1.0, 0.4625], ["N", 0.6667, 0.1667, 0.4625], ["N", 0.8333, 0.5, 0.4625], ["N", 0.0, 0.8333, 0.4625], ["N", 1.0, 0.3333, 0.4625], ["Ga", 0.1667, 0.6667, 0.4217], ["Ga", 0.3333, 1.0, 0.4217], ["Ga", 0.1667, 0.1667, 0.4217], ["Ga", 0.3333, 0.5, 0.4217], ["Ga", 0.5, 0.8333, 0.4217], ["Ga", 0.5, 0.3333, 0.4217], ["Ga", 0.6667, 0.6667, 0.4217], ["Ga", 0.8333, 1.0, 0.4217], ["Ga", 0.6667, 0.1667, 0.4217], ["Ga", 0.8333, 0.5, 0.4217], ["Ga", 0.0, 0.8333, 0.4217], ["Ga", 1.0, 0.3333, 0.4217], ["N", 0.0, 0.5, 0.4084], ["N", 0.1667, 0.8333, 0.4084], ["N", 0.0, 0.0, 0.4084], ["N", 0.1667, 0.3333, 0.4084], ["N", 0.3333, 0.6667, 0.4084], ["N", 0.3333, 0.1667, 0.4084], ["N", 0.5, 0.5, 0.4084], ["N", 0.6667, 0.8333, 0.4084], ["N", 0.5, 0.0, 0.4084], ["N", 0.6667, 0.3333, 0.4084], ["N", 0.8333, 0.6667, 0.4084], ["N", 0.8333, 0.1667, 0.4084], ["Ga", 0.0, 0.5, 0.3677], ["Ga", 0.1667, 0.8333, 0.3677], ["Ga", 0.0, 0.0, 0.3677], ["Ga", 0.1667, 0.3333, 0.3677], ["Ga", 0.3333, 0.6667, 0.3677], ["Ga", 0.3333, 0.1667, 0.3677], ["Ga", 0.5, 0.5, 0.3677], ["Ga", 0.6667, 0.8333, 0.3677], ["Ga", 0.5, 0.0, 0.3677], ["Ga", 0.6667, 0.3333, 0.3677], ["Ga", 0.8333, 0.6667, 0.3677], ["Ga", 0.8333, 0.1667, 0.3677], ["N", 0.1667, 0.6667, 0.3544], ["N", 0.3333, 1.0, 0.3544], ["N", 0.1667, 0.1667, 0.3544], ["N", 0.3333, 0.5, 0.3544], ["N", 0.5, 0.8333, 0.3544], ["N", 0.5, 0.3333, 0.3544], ["N", 0.6667, 0.6667, 0.3544], ["N", 0.8333, 1.0, 0.3544], ["N", 0.6667, 0.1667, 0.3544], ["N", 0.8333, 0.5, 0.3544], ["N", 0.0, 0.8333, 0.3544], ["N", 1.0, 0.3333, 0.3544], ["H", 0.3333, 1.0, 0.3331], ["H", 0.1667, 0.1667, 0.3331], ["H", 0.3333, 0.5, 0.3331], ["H", 0.5, 0.8333, 0.3331], ["H", 0.6667, 0.6667, 0.3331], ["H", 0.6667, 0.1667, 0.3331], ["H", 0.8333, 0.5, 0.3331], ["H", 0.0, 0.8333, 0.3331], ["H", 1.0, 0.3333, 0.3331], ["Ga", 0.0086, 0.5009, 1.0], ["Ga", 0.1774, 0.8365, 0.0033], ["Ga", 0.0005, 0.998, 0.9958], ["Ga", 0.1613, 0.3243, 0.0008], ["Ga", 0.3314, 0.6615, 0.9988], ["Ga", 0.3313, 0.1687, 0.0044], ["Ga", 0.5023, 0.5033, 0.0015], ["Ga", 0.6684, 0.8367, 0.9935], ["Ga", 0.5032, 0.998, 0.0108], ["Ga", 0.6648, 0.3345, 0.0025], ["Ga", 0.8455, 0.6674, 0.9953], ["Ga", 0.8333, 0.1711, 0.9994], ["N", 0.1729, 0.6677, 0.0141], ["N", 0.34, 0.0054, 0.0164], ["N", 0.1605, 0.1597, 0.0144], ["N", 0.3313, 0.4965, 0.0135], ["N", 0.5013, 0.8287, 0.0121], ["N", 0.5009, 0.3374, 0.0152], ["N", 0.6741, 0.6724, 0.0097], ["N", 0.8322, 0.0, 0.0104], ["N", 0.6677, 0.1687, 0.0148], ["N", 0.8366, 0.4989, 0.0127], ["N", 0.0051, 0.8348, 0.0128], ["N", 0.9995, 0.3301, 0.0141], ["Ga", 0.1673, 0.666, 0.0544], ["Ga", 0.3318, 0.0004, 0.0567], ["Ga", 0.1637, 0.165, 0.0544], ["Ga", 0.3325, 0.4988, 0.054], ["Ga", 0.5006, 0.8284, 0.0545], ["Ga", 0.5005, 0.3346, 0.0553], ["Ga", 0.6696, 0.6688, 0.0523], ["Ga", 0.8336, 0.9995, 0.0521], ["Ga", 0.6701, 0.1698, 0.0558], ["Ga", 0.8351, 0.5019, 0.0535], ["Ga", 0.9992, 0.8338, 0.0532], ["Ga", 0.0001, 0.333, 0.0542], ["N", 0.0, 0.5, 0.0674], ["N", 0.1667, 0.8333, 0.0674], ["N", 0.0, 0.0, 0.0674], ["N", 0.1667, 0.3333, 0.0674], ["N", 0.3333, 0.6667, 0.0674], ["N", 0.3333, 0.1667, 0.0674], ["N", 0.5, 0.5, 0.0674], ["N", 0.6667, 0.8333, 0.0674], ["N", 0.5, 0.0, 0.0674], ["N", 0.6667, 0.3333, 0.0674], ["N", 0.8333, 0.6667, 0.0674], ["N", 0.8333, 0.1667, 0.0674], ["Ga", 0.0, 0.5, 0.1081], ["Ga", 0.1667, 0.8333, 0.1081], ["Ga", 0.0, 0.0, 0.1081], ["Ga", 0.1667, 0.3333, 0.1081], ["Ga", 0.3333, 0.6667, 0.1081], ["Ga", 0.3333, 0.1667, 0.1081], ["Ga", 0.5, 0.5, 0.1081], ["Ga", 0.6667, 0.8333, 0.1081], ["Ga", 0.5, 0.0, 0.1081], ["Ga", 0.6667, 0.3333, 0.1081], ["Ga", 0.8333, 0.6667, 0.1081], ["Ga", 0.8333, 0.1667, 0.1081], ["N", 0.1667, 0.6667, 0.1214], ["N", 0.3333, 1.0, 0.1214], ["N", 0.1667, 0.1667, 0.1214], ["N", 0.3333, 0.5, 0.1214], ["N", 0.5, 0.8333, 0.1214], ["N", 0.5, 0.3333, 0.1214], ["N", 0.6667, 0.6667, 0.1214], ["N", 0.8333, 1.0, 0.1214], ["N", 0.6667, 0.1667, 0.1214], ["N", 0.8333, 0.5, 0.1214], ["N", 0.0, 0.8333, 0.1214], ["N", 1.0, 0.3333, 0.1214], ["Ga", 0.1667, 0.6667, 0.1621], ["Ga", 0.3333, 1.0, 0.1621], ["Ga", 0.1667, 0.1667, 0.1621], ["Ga", 0.3333, 0.5, 0.1621], ["Ga", 0.5, 0.8333, 0.1621], ["Ga", 0.5, 0.3333, 0.1621], ["Ga", 0.6667, 0.6667, 0.1621], ["Ga", 0.8333, 1.0, 0.1621], ["Ga", 0.6667, 0.1667, 0.1621], ["Ga", 0.8333, 0.5, 0.1621], ["Ga", 0.0, 0.8333, 0.1621], ["Ga", 1.0, 0.3333, 0.1621], ["N", 0.0, 0.5, 0.1755], ["N", 0.1667, 0.8333, 0.1755], ["N", 0.0, 0.0, 0.1755], ["N", 0.1667, 0.3333, 0.1755], ["N", 0.3333, 0.6667, 0.1755], ["N", 0.3333, 0.1667, 0.1755], ["N", 0.5, 0.5, 0.1755], ["N", 0.6667, 0.8333, 0.1755], ["N", 0.5, 0.0, 0.1755], ["N", 0.6667, 0.3333, 0.1755], ["N", 0.8333, 0.6667, 0.1755], ["N", 0.8333, 0.1667, 0.1755], ["Ga", 0.0, 0.5, 0.2162], ["Ga", 0.1667, 0.8333, 0.2162], ["Ga", 0.0, 0.0, 0.2162], ["Ga", 0.1667, 0.3333, 0.2162], ["Ga", 0.3333, 0.6667, 0.2162], ["Ga", 0.3333, 0.1667, 0.2162], ["Ga", 0.5, 0.5, 0.2162], ["Ga", 0.6667, 0.8333, 0.2162], ["Ga", 0.5, 0.0, 0.2162], ["Ga", 0.6667, 0.3333, 0.2162], ["Ga", 0.8333, 0.6667, 0.2162], ["Ga", 0.8333, 0.1667, 0.2162], ["N", 0.1667, 0.6667, 0.2295], ["N", 0.3333, 1.0, 0.2295], ["N", 0.1667, 0.1667, 0.2295], ["N", 0.3333, 0.5, 0.2295], ["N", 0.5, 0.8333, 0.2295], ["N", 0.5, 0.3333, 0.2295], ["N", 0.6667, 0.6667, 0.2295], ["N", 0.8333, 1.0, 0.2295], ["N", 0.6667, 0.1667, 0.2295], ["N", 0.8333, 0.5, 0.2295], ["N", 0.0, 0.8333, 0.2295], ["N", 1.0, 0.3333, 0.2295], ["H", 0.3333, 1.0, 0.2507], ["H", 0.1667, 0.1667, 0.2507], ["H", 0.3333, 0.5, 0.2507], ["H", 0.5, 0.8333, 0.2507], ["H", 0.6667, 0.6667, 0.2507], ["H", 0.6667, 0.1667, 0.2507], ["H", 0.8333, 0.5, 0.2507], ["H", 0.0, 0.8333, 0.2507], ["H", 1.0, 0.3333, 0.2507], ["O", 0.1845, 0.3195, 0.6227], ["La", 0.3618, 0.8055, 0.7891], ["O", 0.7079, 0.1469, 0.6783], ["O", 0.9321, 0.4379, 0.6238], ["O", 0.0261, 0.0134, 0.816], ["N", 0.4454, 0.2451, 0.9169], ["O", 0.3723, 0.8983, 0.6705], ["Al", 0.3118, 0.4671, 0.9509], ["N", 0.8509, 0.9761, 0.6949], ["La", 0.9884, 0.5892, 0.6607], ["N", 0.853, 0.6848, 0.6211], ["N", 0.8964, 0.6733, 0.9574], ["Al", 0.5009, 0.2783, 0.8292], ["O", 0.4953, 0.8046, 0.7102], ["N", 0.0103, 0.9851, 0.9561], ["N", 0.7806, 0.5206, 0.8946], ["O", 0.8362, 0.5529, 0.7991], ["Al", 0.4913, 0.3332, 0.9506], ["O", 0.99, 0.3136, 0.7015], ["La", 0.4606, 0.2163, 0.7564], ["La", 0.16, 0.4485, 0.8756], ["O", 0.898, 0.0673, 0.7548], ["La", 0.8553, 0.4268, 0.9391], ["Al", 0.2149, 0.8112, 0.8963], ["O", 0.8562, 0.8277, 0.8653], ["La", 0.1849, 0.3813, 0.7748], ["La", 0.8305, 0.0615, 0.9309], ["O", 0.947, 0.8466, 0.7447], ["La", 0.1869, 0.1529, 0.9257], ["O", 0.6011, 0.4994, 0.7624], ["N", 0.2866, 0.4372, 0.7302], ["Al", 0.2033, 0.1794, 0.82], ["O", 0.7765, 0.0968, 0.8277], ["O", 0.1177, 0.8709, 0.9171], ["O", 0.8016, 0.1891, 0.962], ["O", 0.4344, 0.9545, 0.8291], ["O", 0.8096, 0.1354, 0.6237], ["O", 0.5978, 0.2903, 0.7984], ["O", 0.2034, 0.5796, 0.6819], ["O", 0.4077, 0.9229, 0.905], ["La", 0.5083, 0.4292, 0.8822], ["La", 0.2693, 0.148, 0.6487], ["Al", 0.3315, 0.8587, 0.6354], ["O", 0.6338, 0.3219, 0.9639], ["La", 0.4489, 0.7255, 0.9169], ["O", 0.031, 0.1843, 0.8987], ["La", 0.9439, 0.0779, 0.8563], ["N", 0.5472, 0.4682, 0.8275], ["Al", 0.6886, 0.5978, 0.6393], ["O", 0.1868, 0.6629, 0.754], ["O", 0.6908, 0.9337, 0.8848], ["O", 0.5036, 0.98, 0.6224], ["O", 0.9333, 0.4499, 0.8518], ["O", 0.5268, 0.5246, 0.6211], ["Al", 0.9568, 0.9963, 0.7269], ["La", 0.802, 0.1798, 0.727], ["O", 0.3749, 0.545, 0.8591], ["O", 0.35, 0.9697, 0.7536], ["La", 0.5789, 0.05, 0.866], ["Al", 0.6792, 0.7862, 0.8663], ["O", 0.1423, 0.1085, 0.7252], ["Al", 0.2735, 0.9547, 0.836], ["O", 0.324, 0.6982, 0.623], ["La", 0.6669, 0.2359, 0.6384], ["O", 0.3492, 0.178, 0.9665], ["N", 0.169, 0.8553, 0.6261], ["O", 0.3656, 0.5839, 0.7979], ["O", 0.6324, 0.284, 0.8538], ["Al", 0.7871, 0.3809, 0.8755], ["O", 0.349, 0.6353, 0.9611], ["La", 0.9684, 0.1747, 0.6601], ["O", 0.2151, 0.6514, 0.9016], ["La", 0.5277, 0.6486, 0.7407], ["O", 0.9529, 0.3687, 0.7717], ["N", 0.1658, 0.8289, 0.8622], ["O", 0.7794, 0.2448, 0.8973], ["La", 0.9633, 0.7032, 0.8414], ["N", 0.2221, 0.3139, 0.6774], ["O", 0.7067, 0.4645, 0.6581], ["Al", 0.9972, 0.8424, 0.6353], ["O", 0.694, 0.3024, 0.7396], ["O", 0.5804, 0.8456, 0.7706], ["O", 0.6089, 0.6666, 0.8947], ["O", 0.3207, 0.4581, 0.9146], ["O", 0.9169, 0.5498, 0.7064], ["La", 0.337, 0.5161, 0.6471], ["O", 0.6536, 0.8589, 0.9547], ["Al", 0.1713, 0.4303, 0.7013], ["La", 0.9513, 0.5702, 0.753], ["La", 0.8233, 0.3194, 0.8107], ["O", 0.2267, 0.8765, 0.9661], ["O", 0.672, 0.7268, 0.6594], ["La", 0.1342, 0.9761, 0.7717], ["O", 0.1698, 0.8462, 0.8063], ["La", 0.2953, 0.806, 0.7139], ["N", 0.2655, 0.2227, 0.7839], ["O", 0.4761, 0.4761, 0.9619], ["O", 0.1747, 0.3105, 0.9625], ["O", 0.9618, 0.8018, 0.6714], ["N", 0.3263, 0.1435, 0.84], ["La", 0.4448, 0.057, 0.9435], ["O", 0.7014, 0.6656, 0.7111], ["O", 0.0385, 0.4919, 0.9635], ["N", 0.4437, 0.2093, 0.6201], ["O", 0.1333, 0.2787, 0.8367], ["O", 0.0247, 0.011, 0.6253], ["Al", 0.8083, 0.7951, 0.6862], ["La", 0.8321, 0.727, 0.9138], ["Al", 0.2708, 0.2747, 0.7123], ["O", 0.4276, 0.2693, 0.7096], ["Al", 0.0632, 0.8443, 0.9526], ["O", 0.6118, 0.7592, 0.8326], ["La", 0.6692, 0.4465, 0.706], ["Al", 0.4657, 0.5813, 0.8267], ["La", 0.6043, 0.9078, 0.6698], ["La", 0.7774, 0.9357, 0.7937], ["Al", 0.6516, 0.481, 0.7958]]}, "structure_after_r2scan": {"lattice_angstrom": [[9.567, 5.524, 0.0], [-9.567, 5.524, 0.0], [0.0, 0.0, 48.053]], "sites_fractional": [["Ga", 0.9864, 0.4886, 0.5873], ["Ga", 0.1599, 0.8327, 0.5862], ["Ga", 0.0071, 0.0051, 0.5854], ["Ga", 0.1628, 0.3332, 0.5842], ["Ga", 0.3279, 0.6695, 0.5853], ["Ga", 0.3432, 0.1688, 0.589], ["Ga", 0.5013, 0.5026, 0.583], ["Ga", 0.6683, 0.8336, 0.5772], ["Ga", 0.4959, 0.9974, 0.5843], ["Ga", 0.6659, 0.3388, 0.5739], ["Ga", 0.8368, 0.6708, 0.5833], ["Ga", 0.8313, 0.1649, 0.5861], ["N", 0.1569, 0.6607, 0.5724], ["N", 0.3312, 0.998, 0.5712], ["N", 0.1738, 0.1703, 0.5721], ["N", 0.3327, 0.5042, 0.5717], ["N", 0.4993, 0.8327, 0.5704], ["N", 0.4972, 0.336, 0.5693], ["N", 0.667, 0.6672, 0.569], ["N", 0.8368, 0.0019, 0.571], ["N", 0.664, 0.1669, 0.5712], ["N", 0.8344, 0.5035, 0.5688], ["N", 0.0018, 0.8392, 0.5698], ["N", 0.9937, 0.3291, 0.5707], ["Ga", 0.1644, 0.666, 0.5314], ["Ga", 0.3317, 0.9998, 0.531], ["Ga", 0.1684, 0.1672, 0.5313], ["Ga", 0.3325, 0.5008, 0.5306], ["Ga", 0.4978, 0.8326, 0.5294], ["Ga", 0.4959, 0.3326, 0.5289], ["Ga", 0.667, 0.6654, 0.5288], ["Ga", 0.8366, 0.0021, 0.5297], ["Ga", 0.6665, 0.164, 0.5295], ["Ga", 0.8371, 0.5033, 0.5287], ["Ga", 0.0017, 0.8352, 0.5301], ["Ga", 0.9994, 0.3336, 0.5306], ["N", 0.0, 0.5, 0.5165], ["N", 0.1667, 0.8333, 0.5165], ["N", 0.0, 0.0, 0.5165], ["N", 0.1667, 0.3333, 0.5165], ["N", 0.3333, 0.6667, 0.5165], ["N", 0.3333, 0.1667, 0.5165], ["N", 0.5, 0.5, 0.5165], ["N", 0.6667, 0.8333, 0.5165], ["N", 0.5, 0.0, 0.5165], ["N", 0.6667, 0.3333, 0.5165], ["N", 0.8333, 0.6667, 0.5165], ["N", 0.8333, 0.1667, 0.5165], ["Ga", 0.0, 0.5, 0.4758], ["Ga", 0.1667, 0.8333, 0.4758], ["Ga", 0.0, 0.0, 0.4758], ["Ga", 0.1667, 0.3333, 0.4758], ["Ga", 0.3333, 0.6667, 0.4758], ["Ga", 0.3333, 0.1667, 0.4758], ["Ga", 0.5, 0.5, 0.4758], ["Ga", 0.6667, 0.8333, 0.4758], ["Ga", 0.5, 0.0, 0.4758], ["Ga", 0.6667, 0.3333, 0.4758], ["Ga", 0.8333, 0.6667, 0.4758], ["Ga", 0.8333, 0.1667, 0.4758], ["N", 0.1667, 0.6667, 0.4625], ["N", 0.3333, 1.0, 0.4625], ["N", 0.1667, 0.1667, 0.4625], ["N", 0.3333, 0.5, 0.4625], ["N", 0.5, 0.8333, 0.4625], ["N", 0.5, 0.3333, 0.4625], ["N", 0.6667, 0.6667, 0.4625], ["N", 0.8333, 1.0, 0.4625], ["N", 0.6667, 0.1667, 0.4625], ["N", 0.8333, 0.5, 0.4625], ["N", 0.0, 0.8333, 0.4625], ["N", 1.0, 0.3333, 0.4625], ["Ga", 0.1667, 0.6667, 0.4217], ["Ga", 0.3333, 1.0, 0.4217], ["Ga", 0.1667, 0.1667, 0.4217], ["Ga", 0.3333, 0.5, 0.4217], ["Ga", 0.5, 0.8333, 0.4217], ["Ga", 0.5, 0.3333, 0.4217], ["Ga", 0.6667, 0.6667, 0.4217], ["Ga", 0.8333, 1.0, 0.4217], ["Ga", 0.6667, 0.1667, 0.4217], ["Ga", 0.8333, 0.5, 0.4217], ["Ga", 0.0, 0.8333, 0.4217], ["Ga", 1.0, 0.3333, 0.4217], ["N", 0.0, 0.5, 0.4084], ["N", 0.1667, 0.8333, 0.4084], ["N", 0.0, 0.0, 0.4084], ["N", 0.1667, 0.3333, 0.4084], ["N", 0.3333, 0.6667, 0.4084], ["N", 0.3333, 0.1667, 0.4084], ["N", 0.5, 0.5, 0.4084], ["N", 0.6667, 0.8333, 0.4084], ["N", 0.5, 0.0, 0.4084], ["N", 0.6667, 0.3333, 0.4084], ["N", 0.8333, 0.6667, 0.4084], ["N", 0.8333, 0.1667, 0.4084], ["Ga", 0.0, 0.5, 0.3677], ["Ga", 0.1667, 0.8333, 0.3677], ["Ga", 0.0, 0.0, 0.3677], ["Ga", 0.1667, 0.3333, 0.3677], ["Ga", 0.3333, 0.6667, 0.3677], ["Ga", 0.3333, 0.1667, 0.3677], ["Ga", 0.5, 0.5, 0.3677], ["Ga", 0.6667, 0.8333, 0.3677], ["Ga", 0.5, 0.0, 0.3677], ["Ga", 0.6667, 0.3333, 0.3677], ["Ga", 0.8333, 0.6667, 0.3677], ["Ga", 0.8333, 0.1667, 0.3677], ["N", 0.1667, 0.6667, 0.3544], ["N", 0.3333, 1.0, 0.3544], ["N", 0.1667, 0.1667, 0.3544], ["N", 0.3333, 0.5, 0.3544], ["N", 0.5, 0.8333, 0.3544], ["N", 0.5, 0.3333, 0.3544], ["N", 0.6667, 0.6667, 0.3544], ["N", 0.8333, 1.0, 0.3544], ["N", 0.6667, 0.1667, 0.3544], ["N", 0.8333, 0.5, 0.3544], ["N", 0.0, 0.8333, 0.3544], ["N", 1.0, 0.3333, 0.3544], ["H", 0.3333, 1.0, 0.3331], ["H", 0.1667, 0.1667, 0.3331], ["H", 0.3333, 0.5, 0.3331], ["H", 0.5, 0.8333, 0.3331], ["H", 0.6667, 0.6667, 0.3331], ["H", 0.6667, 0.1667, 0.3331], ["H", 0.8333, 0.5, 0.3331], ["H", 0.0, 0.8333, 0.3331], ["H", 1.0, 0.3333, 0.3331], ["Ga", 0.0084, 0.5002, 0.0002], ["Ga", 0.1737, 0.8339, 0.0032], ["Ga", 0.9992, 0.9961, 0.9955], ["Ga", 0.1617, 0.3246, 0.0016], ["Ga", 0.3316, 0.662, 0.9978], ["Ga", 0.3304, 0.1661, 0.0038], ["Ga", 0.5021, 0.5013, 0.0005], ["Ga", 0.6698, 0.8367, 0.9932], ["Ga", 0.5024, 0.9987, 0.0091], ["Ga", 0.6644, 0.3338, 0.0013], ["Ga", 0.8446, 0.6661, 0.995], ["Ga", 0.8348, 0.1708, 0.9988], ["N", 0.1735, 0.6669, 0.0141], ["N", 0.3382, 0.003, 0.0161], ["N", 0.1607, 0.1589, 0.0144], ["N", 0.333, 0.4978, 0.0132], ["N", 0.5015, 0.8293, 0.0115], ["N", 0.5004, 0.3359, 0.0148], ["N", 0.673, 0.6707, 0.0096], ["N", 0.8324, 1.0, 0.0106], ["N", 0.6677, 0.1683, 0.0141], ["N", 0.836, 0.4981, 0.0125], ["N", 0.0028, 0.8327, 0.013], ["N", 0.9997, 0.33, 0.0144], ["Ga", 0.1676, 0.666, 0.0542], ["Ga", 0.3322, 0.0003, 0.0561], ["Ga", 0.1638, 0.1647, 0.0542], ["Ga", 0.3331, 0.4993, 0.0537], ["Ga", 0.5006, 0.8291, 0.0538], ["Ga", 0.5005, 0.3346, 0.0547], ["Ga", 0.6694, 0.6685, 0.0519], ["Ga", 0.8337, 0.9996, 0.0519], ["Ga", 0.6697, 0.1695, 0.055], ["Ga", 0.8346, 0.5016, 0.0531], ["Ga", 0.9988, 0.8335, 0.0531], ["Ga", 0.9998, 0.3328, 0.0542], ["N", 0.0, 0.5, 0.0674], ["N", 0.1667, 0.8333, 0.0674], ["N", 0.0, 0.0, 0.0674], ["N", 0.1667, 0.3333, 0.0674], ["N", 0.3333, 0.6667, 0.0674], ["N", 0.3333, 0.1667, 0.0674], ["N", 0.5, 0.5, 0.0674], ["N", 0.6667, 0.8333, 0.0674], ["N", 0.5, 0.0, 0.0674], ["N", 0.6667, 0.3333, 0.0674], ["N", 0.8333, 0.6667, 0.0674], ["N", 0.8333, 0.1667, 0.0674], ["Ga", 0.0, 0.5, 0.1081], ["Ga", 0.1667, 0.8333, 0.1081], ["Ga", 0.0, 0.0, 0.1081], ["Ga", 0.1667, 0.3333, 0.1081], ["Ga", 0.3333, 0.6667, 0.1081], ["Ga", 0.3333, 0.1667, 0.1081], ["Ga", 0.5, 0.5, 0.1081], ["Ga", 0.6667, 0.8333, 0.1081], ["Ga", 0.5, 0.0, 0.1081], ["Ga", 0.6667, 0.3333, 0.1081], ["Ga", 0.8333, 0.6667, 0.1081], ["Ga", 0.8333, 0.1667, 0.1081], ["N", 0.1667, 0.6667, 0.1214], ["N", 0.3333, 1.0, 0.1214], ["N", 0.1667, 0.1667, 0.1214], ["N", 0.3333, 0.5, 0.1214], ["N", 0.5, 0.8333, 0.1214], ["N", 0.5, 0.3333, 0.1214], ["N", 0.6667, 0.6667, 0.1214], ["N", 0.8333, 1.0, 0.1214], ["N", 0.6667, 0.1667, 0.1214], ["N", 0.8333, 0.5, 0.1214], ["N", 0.0, 0.8333, 0.1214], ["N", 1.0, 0.3333, 0.1214], ["Ga", 0.1667, 0.6667, 0.1621], ["Ga", 0.3333, 1.0, 0.1621], ["Ga", 0.1667, 0.1667, 0.1621], ["Ga", 0.3333, 0.5, 0.1621], ["Ga", 0.5, 0.8333, 0.1621], ["Ga", 0.5, 0.3333, 0.1621], ["Ga", 0.6667, 0.6667, 0.1621], ["Ga", 0.8333, 1.0, 0.1621], ["Ga", 0.6667, 0.1667, 0.1621], ["Ga", 0.8333, 0.5, 0.1621], ["Ga", 0.0, 0.8333, 0.1621], ["Ga", 1.0, 0.3333, 0.1621], ["N", 0.0, 0.5, 0.1755], ["N", 0.1667, 0.8333, 0.1755], ["N", 0.0, 0.0, 0.1755], ["N", 0.1667, 0.3333, 0.1755], ["N", 0.3333, 0.6667, 0.1755], ["N", 0.3333, 0.1667, 0.1755], ["N", 0.5, 0.5, 0.1755], ["N", 0.6667, 0.8333, 0.1755], ["N", 0.5, 0.0, 0.1755], ["N", 0.6667, 0.3333, 0.1755], ["N", 0.8333, 0.6667, 0.1755], ["N", 0.8333, 0.1667, 0.1755], ["Ga", 0.0, 0.5, 0.2162], ["Ga", 0.1667, 0.8333, 0.2162], ["Ga", 0.0, 0.0, 0.2162], ["Ga", 0.1667, 0.3333, 0.2162], ["Ga", 0.3333, 0.6667, 0.2162], ["Ga", 0.3333, 0.1667, 0.2162], ["Ga", 0.5, 0.5, 0.2162], ["Ga", 0.6667, 0.8333, 0.2162], ["Ga", 0.5, 0.0, 0.2162], ["Ga", 0.6667, 0.3333, 0.2162], ["Ga", 0.8333, 0.6667, 0.2162], ["Ga", 0.8333, 0.1667, 0.2162], ["N", 0.1667, 0.6667, 0.2295], ["N", 0.3333, 1.0, 0.2295], ["N", 0.1667, 0.1667, 0.2295], ["N", 0.3333, 0.5, 0.2295], ["N", 0.5, 0.8333, 0.2295], ["N", 0.5, 0.3333, 0.2295], ["N", 0.6667, 0.6667, 0.2295], ["N", 0.8333, 1.0, 0.2295], ["N", 0.6667, 0.1667, 0.2295], ["N", 0.8333, 0.5, 0.2295], ["N", 0.0, 0.8333, 0.2295], ["N", 1.0, 0.3333, 0.2295], ["H", 0.3333, 1.0, 0.2507], ["H", 0.1667, 0.1667, 0.2507], ["H", 0.3333, 0.5, 0.2507], ["H", 0.5, 0.8333, 0.2507], ["H", 0.6667, 0.6667, 0.2507], ["H", 0.6667, 0.1667, 0.2507], ["H", 0.8333, 0.5, 0.2507], ["H", 0.0, 0.8333, 0.2507], ["H", 1.0, 0.3333, 0.2507], ["O", 0.1483, 0.3447, 0.6215], ["La", 0.3386, 0.7861, 0.787], ["O", 0.6599, 0.1433, 0.6776], ["O", 0.9098, 0.4319, 0.6224], ["O", 0.0022, 0.9993, 0.8125], ["N", 0.4242, 0.2358, 0.9159], ["O", 0.3456, 0.9092, 0.6701], ["Al", 0.3116, 0.4667, 0.9509], ["N", 0.8263, 0.9774, 0.6944], ["La", 0.9729, 0.5765, 0.6616], ["N", 0.844, 0.6823, 0.6209], ["N", 0.8902, 0.6707, 0.9566], ["Al", 0.4696, 0.255, 0.8288], ["O", 0.4737, 0.7813, 0.7052], ["N", 0.0089, 0.9818, 0.9563], ["N", 0.7573, 0.5085, 0.8936], ["O", 0.8033, 0.5353, 0.7999], ["Al", 0.4851, 0.322, 0.9499], ["O", 0.9663, 0.32, 0.6933], ["La", 0.4408, 0.2014, 0.7552], ["La", 0.1272, 0.4256, 0.8729], ["O", 0.8872, 0.1055, 0.7523], ["La", 0.8595, 0.4291, 0.9386], ["Al", 0.1863, 0.791, 0.8925], ["O", 0.8346, 0.8134, 0.8672], ["La", 0.1625, 0.365, 0.7743], ["La", 0.7982, 0.0588, 0.9272], ["O", 0.8882, 0.8668, 0.7514], ["La", 0.1664, 0.1591, 0.9269], ["O", 0.574, 0.4836, 0.7617], ["N", 0.2565, 0.4228, 0.7287], ["Al", 0.1811, 0.1584, 0.8174], ["O", 0.7568, 0.0798, 0.8265], ["O", 0.1328, 0.8812, 0.9167], ["O", 0.8119, 0.1956, 0.9617], ["O", 0.3944, 0.9178, 0.828], ["O", 0.7919, 0.127, 0.6229], ["O", 0.5686, 0.2714, 0.7982], ["O", 0.1903, 0.5738, 0.6797], ["O", 0.3801, 0.8959, 0.8974], ["La", 0.485, 0.413, 0.8815], ["La", 0.2724, 0.1, 0.6612], ["Al", 0.3195, 0.8517, 0.6354], ["O", 0.6379, 0.3309, 0.9628], ["La", 0.4109, 0.7009, 0.9112], ["O", 0.0075, 0.1778, 0.8965], ["La", 0.9251, 0.0572, 0.8537], ["N", 0.5128, 0.4448, 0.8274], ["Al", 0.682, 0.5983, 0.6397], ["O", 0.1717, 0.6496, 0.752], ["O", 0.6619, 0.9136, 0.8837], ["O", 0.4912, 0.9778, 0.6224], ["O", 0.8987, 0.4153, 0.8536], ["O", 0.5236, 0.5225, 0.6206], ["Al", 0.9296, 0.009, 0.7274], ["La", 0.782, 0.1868, 0.7212], ["O", 0.3511, 0.5461, 0.8588], ["O", 0.3306, 0.9567, 0.7507], ["La", 0.556, 0.0235, 0.8603], ["Al", 0.6577, 0.7697, 0.8656], ["O", 0.1147, 0.0925, 0.723], ["Al", 0.2339, 0.9219, 0.8334], ["O", 0.3298, 0.6995, 0.6239], ["La", 0.6523, 0.2383, 0.6378], ["O", 0.3453, 0.1718, 0.9662], ["N", 0.1537, 0.8389, 0.626], ["O", 0.3459, 0.569, 0.7969], ["O", 0.6015, 0.2627, 0.854], ["Al", 0.7511, 0.3544, 0.877], ["O", 0.3503, 0.6364, 0.9598], ["La", 0.9727, 0.1727, 0.6553], ["O", 0.1718, 0.6256, 0.9], ["La", 0.5052, 0.6375, 0.7397], ["O", 0.9526, 0.3819, 0.7768], ["N", 0.1214, 0.7971, 0.8593], ["O", 0.7436, 0.2223, 0.8997], ["La", 0.9101, 0.6619, 0.8443], ["N", 0.2025, 0.3004, 0.6764], ["O", 0.6967, 0.4655, 0.6591], ["Al", 0.9879, 0.8381, 0.6353], ["O", 0.6889, 0.3085, 0.7412], ["O", 0.559, 0.8325, 0.7672], ["O", 0.5823, 0.6485, 0.8936], ["O", 0.3001, 0.4442, 0.9145], ["O", 0.9051, 0.5524, 0.7079], ["La", 0.3288, 0.5003, 0.6472], ["O", 0.6623, 0.8581, 0.9547], ["Al", 0.1486, 0.4196, 0.6986], ["La", 0.9371, 0.5589, 0.7562], ["La", 0.795, 0.3, 0.8107], ["O", 0.214, 0.8654, 0.9661], ["O", 0.6657, 0.7299, 0.6583], ["La", 0.111, 0.9559, 0.769], ["O", 0.142, 0.8225, 0.8022], ["La", 0.2771, 0.7868, 0.7123], ["N", 0.2439, 0.1987, 0.7811], ["O", 0.473, 0.469, 0.9609], ["O", 0.1737, 0.314, 0.9636], ["O", 0.9538, 0.8096, 0.6716], ["N", 0.2955, 0.1132, 0.8374], ["La", 0.3996, 0.0322, 0.9356], ["O", 0.6897, 0.666, 0.7103], ["O", 0.04, 0.4976, 0.9638], ["N", 0.4062, 0.1923, 0.6257], ["O", 0.1173, 0.2625, 0.8345], ["O", 0.0167, 0.0062, 0.6247], ["Al", 0.7962, 0.7991, 0.686], ["La", 0.7952, 0.7111, 0.9165], ["Al", 0.2465, 0.264, 0.7119], ["O", 0.4021, 0.2532, 0.7076], ["Al", 0.057, 0.8411, 0.951], ["O", 0.5966, 0.7419, 0.8315], ["La", 0.6574, 0.4479, 0.7075], ["Al", 0.4427, 0.5692, 0.8266], ["La", 0.5939, 0.9061, 0.6678], ["La", 0.7688, 0.9277, 0.7874], ["Al", 0.6195, 0.4615, 0.7956]]}, "definitions": "The barrier for holes is the channel's valence edge less the insulator's, and that for electrons is the insulator's conduction edge less the channel's. By our own rule, the glass's valence edge passes over one filled level for every 20 anions, which in oxides usually puts it 0.2 to 0.7 eV under the highest, and with nitrogen can put it further. Its conduction edge passes over up to as many empty levels that are spread over fewer than ten atoms.", "run_times": ["r²SCAN and HSE06 on the channel's crystal (4 atoms): 11 s on 16 vCPUs (Intel Xeon).", "melt, quench and vibrations of the glass with PET-MAD, 6 runs (104 atoms): 927 to 2,038 s each on 4 vCPUs (AMD EPYC, Intel Xeon).", "r²SCAN relaxation of the glass in the DFT code, 6 runs (104 atoms): 175 to 790 s each on 16 vCPUs (AMD EPYC, Intel Xeon).", "levels of the glass in the DFT code, once with HSE06 and twice with dielectric-dependent PBE0, 6 runs (104 atoms): 253 to 510 s each on 16 vCPUs (AMD EPYC, Intel Xeon).", "melt and quench of the insulator on the channel with PET-MAD, 10 runs (285 atoms): 691 to 1,553 s each on 16 vCPUs (AMD EPYC, Intel Xeon).", "r²SCAN relaxation of the stack in the DFT code, 10 runs (375 atoms): 500 to 1,918 s each on 16 vCPUs (AMD EPYC, Intel Xeon)."]}